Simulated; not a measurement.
{"formula": "K4Cd2PbSn", "space_group": "Amm2", "property": "orbital make-up of the electronic states", "method": {"name": "r²SCAN, with Löwdin's projections of the states", "program": "our DFT code", "known_error": "In our tests on 61 crystals, our DFT code and VASP agreed within 0.05 eV on a centre and 1 point on a share nine times in ten, but another choice of orbitals often changes a share by 10 to 60% of itself, and typically moves a centre by 0.1 eV, or by 0.3 for an early metal's d and 0.7 for a metal's p."}, "notes": ["Our DFT code projects the states on free atoms' orbitals, made orthogonal by Löwdin's method, and our own script averages over energy, so counts and shares are approximate.", "A shell's centre is the mean energy of the middle 80% of its filled states, over all its element's atoms, and its marks are the means around their 10% and 90% points. Its count includes its share of the bonds, so a formally empty shell has one too.", "In our tests against measurement (in arXiv:1505.05245 and arXiv:2007.11150), r²SCAN put the d states of Zn and Cd 1.6 to 3.2 eV too high.", "Energies are from the valence-band top, and states are counted down to −17 eV. A shell may have gaps between its marks, so its centre is a mean and needn't be a level. Weight in a distant band can pull a mark far out, and the centre too.", "The shares of the highest filled and the lowest empty state are means over any states that are degenerate with them. Those within 0.3 eV can differ, since a flatter band nearby can outweigh that state.", "These states are calculated without spin–orbit coupling, which would split Pb 6p and Sn 5p, and could mix or swap the make-up of the band edges.", "The remaining notes are on the crystal's structure and ground state.", "The ground state's two gaps alone don't show whether spin–orbit coupling has inverted the bands.", "Without spin–orbit coupling, the gap in r²SCAN of a compound of Pb, Bi or Po can be far wider than the real one, as it is in PbTe and Bi₂Te₃."], "caution": "Some of these results are doubtful; see the notes after them.", "values": {"filled_shells": {"K 3p": {"electrons_per_atom": 6.0, "centre_eV": -15.39, "lower_mark_eV": -15.5, "upper_mark_eV": -15.3}, "Cd 4d": {"electrons_per_atom": 10.0, "centre_eV": -9.02, "lower_mark_eV": -9.4, "upper_mark_eV": -8.8}, "Pb 6s": {"electrons_per_atom": 1.8, "centre_eV": -8.11, "lower_mark_eV": -9.6, "upper_mark_eV": -5.5}, "Pb 6p": {"electrons_per_atom": 3.9, "centre_eV": -1.1, "lower_mark_eV": -3.3, "upper_mark_eV": -0.4}, "Sn 5s": {"electrons_per_atom": 1.7, "centre_eV": -6.47, "lower_mark_eV": -7.9, "upper_mark_eV": -3.3}, "Sn 5p": {"electrons_per_atom": 3.9, "centre_eV": -1.14, "lower_mark_eV": -3.3, "upper_mark_eV": -0.4}}, "shares_within_0.3_eV_of_the_valence_band_top_percent": {"Pb 6p": 44, "Sn 5p": 39, "Cd 4d": 1, "the rest": 16}, "shares_within_0.3_eV_of_the_conduction_band_bottom_percent": {"Sn 5p": 9, "Pb 6p": 8, "the rest": 82}, "shares_of_the_highest_filled_state_percent": {"Sn 5p": 45, "Pb 6p": 45, "Cd 4d": 1, "the rest": 9}, "shares_of_the_lowest_empty_state_percent": {"Sn 5p": 12, "Pb 6p": 9, "the rest": 79}}, "structure": {"cell": {"a": 6.479, "b": 10.977, "c": 8.613}, "sites": [["K", "4d", 0, 0.1721, 0], ["K", "4e", 0.5, 0.1735, 0.2891], ["Cd", "4c", 0.2509, 0, 0.6486], ["Pb", "2a", 0, 0, 0.3775], ["Sn", "2b", 0.5, 0, 0.9126]], "relaxed_in": "r²SCAN", "starting_structure": "a calculated one from the Open Quantum Materials Database"}, "ground_state": {"method": "r²SCAN", "program": "our DFT code", "energy_above_hull_meV_per_atom": 0, "magnetic_order": "none"}, "notes_on_the_results": {"notes": ["The highest energy at which K 3p holds most of the states is −15.26 eV, and the next band begins 5.45 eV above that.", "The rest of the states lies in shells that aren't named, such as most elements' outer s, or in no orbital, as between the atoms. At the conduction-band bottom it is so large that the named shells are a poor description. Most metals' empty p shells aren't projected on, so their neighbours' counts and shares take in part of that weight."]}, "run_times": {"this_property": ["Our DFT code, r²SCAN single point with density of states (8 atoms, 5×5×5 k-mesh, 576-point k-mesh for the density of states): 54 s on 16 vCPUs (Intel Xeon)."]}}